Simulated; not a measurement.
{"material": "monolayer BiOI on Os(0001)", "family": "contacts to monolayer semiconductors", "design": {"channel": "BiOI", "contact": "Os", "face": null}, "system": "monolayer BiOI on Os(0001)", "channel": "BiOI", "contact": "Os", "contact_structure": "hcp", "contact_face": "(0001)", "method": "One unstrained sheet on a slab of the contact, relaxed in r²SCAN+rVV10 by our DFT code, with 0.1 eV of Gaussian smearing, from a structure that the learned potential PET-MAD had chosen and relaxed. The Fermi level and the electrostatic potential are from r²SCAN+rVV10 single points in our DFT code. The work of separation is from r²SCAN+rVV10 single points on the whole and its two parts, in our DFT code. The free sheet's HSE06 band edges, from our DFT code, with spin–orbit shifts from HSE06 runs with and without the coupling in our DFT code, are placed by the electrostatic potential at the sheet's innermost atoms. The values are the cells' weighted mean. The check against measurements used spin–orbit shifts from r²SCAN+rVV10 in VASP, and wasn't repeated with the shifts that are used here.", "check_against_measurements": {"summary": "Against published spectra of 18 monolayers on clean conductors (such as those of Bruix et al.), hole barriers were 0.20 eV off (root mean square, and 0.64 at worst), and the change from one channel to another 0.13 eV off, while three monolayer transistors' electron barriers (Xing et al. and Liu et al.) were 0.16 to 0.63 eV under the calculated ones. The change from one contact to another is much less sure: in those spectra it was 0.23 eV off, no better than predicting no change (0.20), and in devices, mostly of thicker flakes that were calculated as one sheet, it was 0.34 eV off against 0.42, a gain that rests on one laboratory's series, with only 5 of 14 large calculated changes measured at half their size or more. One more measured contact gave no result, as its relaxation didn't settle. A later comparison, with one spectrum each of MoSSe, WSSe, PtTe₂, phosphorene, arsenene and PbI₂ (such as that of Sakano et al.), was worse: their hole barriers were 0.38 eV off (0.73 for phosphorene), and a change of channel 0.41 eV, against 0.73 for predicting none. Beyond those, only the dichalcogenides of Mo and W, PtSe₂, InSe and GaSe were compared. The other properties, the metallic compounds and most of the other contacts weren't.", "properties": {"electron barrier": {"bar": "missed, with an error of 0.23 eV in a change of contact in spectra, against 0.20 for predicting no change, though it met the bar in devices and, over all the spectra, for a change of channel", "least_change_taken_as_resolved": "0.45 eV"}, "hole barrier": {"bar": "missed, with an error of 0.23 eV in a change of contact in spectra, against 0.20 for predicting no change, though it met the bar in devices and, over all the spectra, for a change of channel", "least_change_taken_as_resolved": "0.45 eV"}}, "failed": {"a barrier's change between two contacts, against spectra": "an error in a change of 0.23 eV, against a bar of 0.40 and 0.20 for predicting no change, though it beat that against devices"}}, "limits": "This is an ideal, clean and static contact to an undoped sheet, unlike a metal that is evaporated straight onto one. The free sheet's edges are moved rigidly, which leaves out the contact's screening of the gap and the mixing of their states. Barriers read from transistors can be far lower. Only pure Fe, Co and Ni have spin, and no charge density wave is looked for, though a contact's free top layer can relax into one. The sheet can shift one thin slab's work function by up to about 0.3 eV.", "caution": "Some of these results are doubtful; see the notes after them.", "definitions": "The electron barrier is the sheet's conduction edge less the Fermi level, and the hole barrier the Fermi level less its valence edge. The spacing is between the two facing planes of atoms. The work of separation parts the two without letting either relax.", "free_sheet": {"structure": "matlockite type", "lattice_A": [3.984, 3.984], "ionisation_energy_eV": 6.767, "electron_affinity_eV": 4.824}, "values": {"electron_barrier_eV": -0.604, "hole_barrier_eV": 2.547, "work_function_of_slab_underside_eV": 5.43, "vacuum_level_change_on_adding_sheet_eV": -1.167, "rigid_work_of_separation_J_per_m2": 0.642, "spacing_between_outer_planes_A": 2.693}, "cells": [{"contact_thickness": "5 planes", "contact_strains": [0.0316, -0.0073], "area_A2": 79.38, "weight": 0.5, "values": {"electron_barrier_eV": -0.586, "hole_barrier_eV": 2.529, "work_function_of_slab_underside_eV": 5.429, "vacuum_level_change_on_adding_sheet_eV": -1.146, "rigid_work_of_separation_J_per_m2": 0.646, "spacing_between_outer_planes_A": 2.707}, "largest_force_eV_per_A": 0.032, "structure_from_learned_potential": {"cell_A": [[3.984, 3.984, 0.0], [-11.953, 7.969, 0.0], [0.0, 0.0, 31.666]], "symbols": ["Bi", "I", "Bi", "O", "O", "I", "Bi", "I", "Bi", "O", "O", "I", "Bi", "I", "Bi", "O", "O", "I", "Bi", "I", "Bi", "O", "O", "I", "Bi", "I", "Bi", "O", "O", "I", "Os", "Os", "Os", "Os", "Os", "Os", "Os", "Os", "Os", "Os", "Os", "Os", "Os", "Os", "Os", "Os", "Os", "Os", "Os", "Os", "Os", "Os", "Os", "Os", "Os", "Os", "Os", "Os", "Os", "Os", "Os", "Os", "Os", "Os", "Os", "Os", "Os", "Os", "Os", "Os", "Os", "Os", "Os", "Os", "Os", "Os", "Os", "Os", "Os", "Os", "Os", "Os", "Os", "Os", "Os", "Os", "Os", "Os", "Os", "Os"], "positions_A": [[-14.386, 15.536, 22.802], [-12.38, 17.531, 24.666], [-12.396, 17.526, 20.362], [-14.378, 17.532, 21.554], [-12.387, 15.541, 21.55], [-14.356, 15.563, 18.35], [-10.391, 11.562, 22.769], [-8.382, 13.543, 24.626], [-8.411, 13.562, 20.346], [-10.384, 13.561, 21.518], [-8.391, 11.572, 21.5], [-10.444, 11.692, 18.32], [-10.386, 15.563, 22.792], [-8.379, 17.518, 24.648], [-8.394, 17.558, 20.35], [-10.392, 17.535, 21.548], [-8.397, 15.539, 21.522], [-10.514, 15.565, 18.33], [-6.389, 7.582, 22.796], [-4.423, 9.58, 24.653], [-4.394, 9.575, 20.354], [-6.409, 9.567, 21.529], [-4.413, 7.574, 21.547], [-6.391, 7.458, 18.334], [-6.406, 11.564, 22.773], [-4.416, 13.562, 24.629], [-4.403, 13.54, 20.349], [-6.392, 13.556, 21.502], [-4.401, 11.566, 21.522], [-6.283, 11.523, 18.323], [-7.324, 9.322, 15.463], [-4.67, 8.65, 15.468], [-9.335, 7.297, 15.521], [-6.633, 6.682, 15.527], [-3.994, 5.995, 15.466], [-1.332, 5.329, 15.469], [1.305, 4.641, 15.521], [-6.006, 3.984, 15.535], [-3.309, 3.352, 15.528], [-0.673, 2.651, 15.466], [2.001, 2.013, 15.467], [-0.014, 0.024, 15.466], [-6.198, 8.19, 13.419], [-3.542, 7.526, 13.419], [-8.19, 6.198, 13.419], [-5.534, 5.534, 13.419], [-2.878, 4.87, 13.419], [-0.221, 4.206, 13.419], [2.435, 3.542, 13.419], [-0.885, 6.862, 13.419], [-2.214, 2.214, 13.419], [0.443, 1.55, 13.419], [-8.854, 8.854, 13.419], [-6.862, 10.847, 13.419], [-7.305, 9.297, 11.248], [-4.648, 8.633, 11.248], [-9.297, 7.305, 11.248], [-6.641, 6.641, 11.248], [-3.984, 5.977, 11.248], [-1.328, 5.313, 11.248], [1.328, 4.648, 11.248], [-5.977, 3.984, 11.248], [-3.32, 3.32, 11.248], [-0.664, 2.656, 11.248], [1.992, 1.992, 11.248], [0.0, 0.0, 11.248], [-6.198, 8.19, 9.074], [-3.542, 7.526, 9.074], [-8.19, 6.198, 9.074], [-5.534, 5.534, 9.074], [-2.878, 4.87, 9.074], [-0.221, 4.206, 9.074], [2.435, 3.542, 9.074], [-0.885, 6.862, 9.074], [-2.214, 2.214, 9.074], [0.443, 1.55, 9.074], [-8.854, 8.854, 9.074], [-6.862, 10.847, 9.074], [-7.305, 9.297, 7.0], [-4.648, 8.633, 7.0], [-9.297, 7.305, 7.0], [-6.641, 6.641, 7.0], [-3.984, 5.977, 7.0], [-1.328, 5.313, 7.0], [1.328, 4.648, 7.0], [-5.977, 3.984, 7.0], [-3.32, 3.32, 7.0], [-0.664, 2.656, 7.0], [1.992, 1.992, 7.0], [0.0, 0.0, 7.0]]}, "structure_after_dft": {"cell_A": [[3.984, 3.984, 0.0], [-11.953, 7.969, 0.0], [0.0, 0.0, 31.666]], "symbols": ["Bi", "I", "Bi", "O", "O", "I", "Bi", "I", "Bi", "O", "O", "I", "Bi", "I", "Bi", "O", "O", "I", "Bi", "I", "Bi", "O", "O", "I", "Bi", "I", "Bi", "O", "O", "I", "Os", "Os", "Os", "Os", "Os", "Os", "Os", "Os", "Os", "Os", "Os", "Os", "Os", "Os", "Os", "Os", "Os", "Os", "Os", "Os", "Os", "Os", "Os", "Os", "Os", "Os", "Os", "Os", "Os", "Os", "Os", "Os", "Os", "Os", "Os", "Os", "Os", "Os", "Os", "Os", "Os", "Os", "Os", "Os", "Os", "Os", "Os", "Os", "Os", "Os", "Os", "Os", "Os", "Os", "Os", "Os", "Os", "Os", "Os", "Os"], "positions_A": [[-14.38, 15.541, 22.624], [-12.378, 17.55, 24.471], [-12.395, 17.529, 20.176], [-14.369, 17.548, 21.392], [-12.374, 15.558, 21.391], [-14.34, 15.586, 18.316], [-10.383, 11.562, 22.589], [-8.379, 13.555, 24.436], [-8.418, 13.573, 20.156], [-10.386, 13.572, 21.363], [-8.391, 11.591, 21.337], [-10.417, 11.634, 18.211], [-10.372, 15.574, 22.618], [-8.377, 17.535, 24.455], [-8.377, 17.577, 20.171], [-10.373, 17.549, 21.386], [-8.397, 15.54, 21.361], [-10.437, 15.57, 18.224], [-6.378, 7.601, 22.619], [-4.42, 9.594, 24.454], [-4.371, 9.594, 20.174], [-6.416, 9.574, 21.363], [-4.404, 7.593, 21.388], [-6.386, 7.523, 18.239], [-6.412, 11.57, 22.589], [-4.414, 13.573, 24.436], [-4.401, 13.536, 20.159], [-6.382, 13.568, 21.336], [-4.4, 11.571, 21.364], [-6.342, 11.554, 18.219], [-7.324, 9.332, 15.516], [-4.676, 8.648, 15.517], [-9.334, 7.293, 15.549], [-6.64, 6.679, 15.556], [-3.988, 5.997, 15.514], [-1.343, 5.33, 15.518], [1.314, 4.657, 15.552], [-6.009, 3.982, 15.568], [-3.326, 3.344, 15.552], [-0.675, 2.639, 15.52], [2.019, 2.027, 15.526], [-0.032, 0.008, 15.523], [-6.198, 8.19, 13.482], [-3.542, 7.526, 13.482], [-8.19, 6.198, 13.482], [-5.534, 5.534, 13.482], [-2.878, 4.87, 13.482], [-0.221, 4.206, 13.482], [2.435, 3.542, 13.482], [-0.885, 6.862, 13.482], [-2.214, 2.214, 13.482], [0.443, 1.55, 13.482], [-8.854, 8.854, 13.482], [-6.862, 10.847, 13.482], [-7.305, 9.297, 11.319], [-4.648, 8.633, 11.319], [-9.297, 7.305, 11.319], [-6.641, 6.641, 11.319], [-3.984, 5.977, 11.319], [-1.328, 5.313, 11.319], [1.328, 4.648, 11.319], [-5.977, 3.984, 11.319], [-3.32, 3.32, 11.319], [-0.664, 2.656, 11.319], [1.992, 1.992, 11.319], [0.0, 0.0, 11.319], [-6.198, 8.19, 9.159], [-3.542, 7.526, 9.159], [-8.19, 6.198, 9.159], [-5.534, 5.534, 9.159], [-2.878, 4.87, 9.159], [-0.221, 4.206, 9.159], [2.435, 3.542, 9.159], [-0.885, 6.862, 9.159], [-2.214, 2.214, 9.159], [0.443, 1.55, 9.159], [-8.854, 8.854, 9.159], [-6.862, 10.847, 9.159], [-7.305, 9.297, 7.108], [-4.648, 8.633, 7.108], [-9.297, 7.305, 7.108], [-6.641, 6.641, 7.108], [-3.984, 5.977, 7.108], [-1.328, 5.313, 7.108], [1.328, 4.648, 7.108], [-5.977, 3.984, 7.108], [-3.32, 3.32, 7.108], [-0.664, 2.656, 7.108], [1.992, 1.992, 7.108], [0.0, 0.0, 7.108]]}}, {"contact_thickness": "6 planes", "contact_strains": [0.0316, -0.0073], "area_A2": 79.38, "weight": 0.5, "values": {"electron_barrier_eV": -0.623, "hole_barrier_eV": 2.566, "work_function_of_slab_underside_eV": 5.431, "vacuum_level_change_on_adding_sheet_eV": -1.187, "rigid_work_of_separation_J_per_m2": 0.638, "spacing_between_outer_planes_A": 2.678}, "largest_force_eV_per_A": 0.034, "structure_from_learned_potential": {"cell_A": [[3.984, 3.984, 0.0], [-11.953, 7.969, 0.0], [0.0, 0.0, 33.818]], "symbols": ["Bi", "I", "Bi", "O", "O", "I", "Bi", "I", "Bi", "O", "O", "I", "Bi", "I", "Bi", "O", "O", "I", "Bi", "I", "Bi", "O", "O", "I", "Bi", "I", "Bi", "O", "O", "I", "Os", "Os", "Os", "Os", "Os", "Os", "Os", "Os", "Os", "Os", "Os", "Os", "Os", "Os", "Os", "Os", "Os", "Os", "Os", "Os", "Os", "Os", "Os", "Os", "Os", "Os", "Os", "Os", "Os", "Os", "Os", "Os", "Os", "Os", "Os", "Os", "Os", "Os", "Os", "Os", "Os", "Os", "Os", "Os", "Os", "Os", "Os", "Os", "Os", "Os", "Os", "Os", "Os", "Os", "Os", "Os", "Os", "Os", "Os", "Os", "Os", "Os", "Os", "Os", "Os", "Os", "Os", "Os", "Os", "Os", "Os", "Os"], "positions_A": [[-9.741, 8.925, 24.927], [-7.73, 10.906, 26.783], [-7.762, 10.924, 22.503], [-9.734, 10.923, 23.676], [-7.742, 8.934, 23.656], [-9.792, 9.046, 20.477], [-5.739, 4.944, 24.946], [-3.771, 6.941, 26.8], [-3.744, 6.937, 22.506], [-5.758, 6.93, 23.679], [-3.763, 4.934, 23.698], [-5.736, 4.813, 20.484], [-5.755, 8.926, 24.925], [-3.762, 10.924, 26.782], [-3.755, 10.905, 22.502], [-5.741, 10.919, 23.657], [-3.751, 8.927, 23.671], [-5.634, 8.883, 20.475], [-1.768, 0.971, 24.948], [0.239, 2.93, 26.804], [0.226, 2.965, 22.506], [-1.773, 2.942, 23.702], [0.222, 0.947, 23.68], [-1.888, 0.966, 20.486], [-1.782, 4.928, 24.953], [0.224, 6.926, 26.818], [0.208, 6.917, 22.513], [-1.774, 6.924, 23.704], [0.218, 4.933, 23.704], [-1.745, 4.947, 20.506], [-7.319, 9.322, 17.622], [-4.687, 8.625, 17.675], [-9.288, 7.326, 17.621], [-6.66, 6.665, 17.618], [-4.006, 5.994, 17.623], [-1.357, 5.312, 17.69], [1.34, 4.681, 17.682], [-5.969, 4.026, 17.681], [-3.33, 3.338, 17.62], [-0.669, 2.673, 17.623], [1.968, 1.985, 17.676], [-0.009, -0.005, 17.621], [-6.198, 8.19, 15.574], [-3.542, 7.526, 15.574], [-8.19, 6.198, 15.574], [-5.534, 5.534, 15.574], [-2.878, 4.87, 15.574], [-0.221, 4.206, 15.574], [2.435, 3.542, 15.574], [-0.885, 6.862, 15.574], [-2.214, 2.214, 15.574], [0.443, 1.55, 15.574], [-8.854, 8.854, 15.574], [-6.862, 10.847, 15.574], [-7.305, 9.297, 13.4], [-4.648, 8.633, 13.4], [-9.297, 7.305, 13.4], [-6.641, 6.641, 13.4], [-3.984, 5.977, 13.4], [-1.328, 5.313, 13.4], [1.328, 4.648, 13.4], [-5.977, 3.984, 13.4], [-3.32, 3.32, 13.4], [-0.664, 2.656, 13.4], [1.992, 1.992, 13.4], [0.0, 0.0, 13.4], [-6.198, 8.19, 11.251], [-3.542, 7.526, 11.251], [-8.19, 6.198, 11.251], [-5.534, 5.534, 11.251], [-2.878, 4.87, 11.251], [-0.221, 4.206, 11.251], [2.435, 3.542, 11.251], [-0.885, 6.862, 11.251], [-2.214, 2.214, 11.251], [0.443, 1.55, 11.251], [-8.854, 8.854, 11.251], [-6.862, 10.847, 11.251], [-7.305, 9.297, 9.074], [-4.648, 8.633, 9.074], [-9.297, 7.305, 9.074], [-6.641, 6.641, 9.074], [-3.984, 5.977, 9.074], [-1.328, 5.313, 9.074], [1.328, 4.648, 9.074], [-5.977, 3.984, 9.074], [-3.32, 3.32, 9.074], [-0.664, 2.656, 9.074], [1.992, 1.992, 9.074], [0.0, 0.0, 9.074], [-6.198, 8.19, 7.0], [-3.542, 7.526, 7.0], [-8.19, 6.198, 7.0], [-5.534, 5.534, 7.0], [-2.878, 4.87, 7.0], [-0.221, 4.206, 7.0], [2.435, 3.542, 7.0], [-0.885, 6.862, 7.0], [-2.214, 2.214, 7.0], [0.443, 1.55, 7.0], [-8.854, 8.854, 7.0], [-6.862, 10.847, 7.0]]}, "structure_after_dft": {"cell_A": [[3.984, 3.984, 0.0], [-11.953, 7.969, 0.0], [0.0, 0.0, 33.818]], "symbols": ["Bi", "I", "Bi", "O", "O", "I", "Bi", "I", "Bi", "O", "O", "I", "Bi", "I", "Bi", "O", "O", "I", "Bi", "I", "Bi", "O", "O", "I", "Bi", "I", "Bi", "O", "O", "I", "Os", "Os", "Os", "Os", "Os", "Os", "Os", "Os", "Os", "Os", "Os", "Os", "Os", "Os", "Os", "Os", "Os", "Os", "Os", "Os", "Os", "Os", "Os", "Os", "Os", "Os", "Os", "Os", "Os", "Os", "Os", "Os", "Os", "Os", "Os", "Os", "Os", "Os", "Os", "Os", "Os", "Os", "Os", "Os", "Os", "Os", "Os", "Os", "Os", "Os", "Os", "Os", "Os", "Os", "Os", "Os", "Os", "Os", "Os", "Os", "Os", "Os", "Os", "Os", "Os", "Os", "Os", "Os", "Os", "Os", "Os", "Os"], "positions_A": [[-9.728, 8.921, 24.716], [-7.725, 10.917, 26.56], [-7.765, 10.934, 22.281], [-9.73, 10.934, 23.488], [-7.737, 8.95, 23.458], [-9.758, 8.975, 20.331], [-5.718, 4.964, 24.734], [-3.761, 6.958, 26.57], [-3.715, 6.963, 22.289], [-5.76, 6.937, 23.475], [-3.743, 4.962, 23.496], [-5.723, 4.91, 20.344], [-5.757, 8.931, 24.712], [-3.757, 10.933, 26.557], [-3.749, 10.899, 22.28], [-5.729, 10.929, 23.459], [-3.746, 8.932, 23.483], [-5.712, 8.917, 20.324], [-1.747, 0.99, 24.738], [0.249, 2.949, 26.576], [0.256, 2.986, 22.292], [-1.74, 2.961, 23.498], [0.229, 0.949, 23.479], [-1.78, 0.983, 20.334], [-1.767, 4.94, 24.736], [0.234, 6.947, 26.586], [0.221, 6.927, 22.284], [-1.756, 6.947, 23.499], [0.242, 4.957, 23.502], [-1.723, 4.981, 20.436], [-7.322, 9.304, 17.669], [-4.678, 8.628, 17.686], [-9.276, 7.333, 17.668], [-6.663, 6.661, 17.658], [-4.004, 5.985, 17.661], [-1.353, 5.313, 17.706], [1.325, 4.667, 17.691], [-5.978, 4.015, 17.694], [-3.325, 3.335, 17.657], [-0.679, 2.668, 17.662], [1.982, 1.996, 17.692], [-0.011, -0.014, 17.662], [-6.198, 8.19, 15.626], [-3.542, 7.526, 15.626], [-8.19, 6.198, 15.626], [-5.534, 5.534, 15.626], [-2.878, 4.87, 15.626], [-0.221, 4.206, 15.626], [2.435, 3.542, 15.626], [-0.885, 6.862, 15.626], [-2.214, 2.214, 15.626], [0.443, 1.55, 15.626], [-8.854, 8.854, 15.626], [-6.862, 10.847, 15.626], [-7.305, 9.297, 13.488], [-4.648, 8.633, 13.488], [-9.297, 7.305, 13.488], [-6.641, 6.641, 13.488], [-3.984, 5.977, 13.488], [-1.328, 5.313, 13.488], [1.328, 4.648, 13.488], [-5.977, 3.984, 13.488], [-3.32, 3.32, 13.488], [-0.664, 2.656, 13.488], [1.992, 1.992, 13.488], [0.0, 0.0, 13.488], [-6.198, 8.19, 11.316], [-3.542, 7.526, 11.316], [-8.19, 6.198, 11.316], [-5.534, 5.534, 11.316], [-2.878, 4.87, 11.316], [-0.221, 4.206, 11.316], [2.435, 3.542, 11.316], [-0.885, 6.862, 11.316], [-2.214, 2.214, 11.316], [0.443, 1.55, 11.316], [-8.854, 8.854, 11.316], [-6.862, 10.847, 11.316], [-7.305, 9.297, 9.18], [-4.648, 8.633, 9.18], [-9.297, 7.305, 9.18], [-6.641, 6.641, 9.18], [-3.984, 5.977, 9.18], [-1.328, 5.313, 9.18], [1.328, 4.648, 9.18], [-5.977, 3.984, 9.18], [-3.32, 3.32, 9.18], [-0.664, 2.656, 9.18], [1.992, 1.992, 9.18], [0.0, 0.0, 9.18], [-6.198, 8.19, 7.126], [-3.542, 7.526, 7.126], [-8.19, 6.198, 7.126], [-5.534, 5.534, 7.126], [-2.878, 4.87, 7.126], [-0.221, 4.206, 7.126], [2.435, 3.542, 7.126], [-0.885, 6.862, 7.126], [-2.214, 2.214, 7.126], [0.443, 1.55, 7.126], [-8.854, 8.854, 7.126], [-6.862, 10.847, 7.126]]}}], "notes_on_the_results": {"notes": ["in the slab's own method the sheet's conduction edge lies at −0.45 eV from the Fermi level, so with 0.1 eV of smearing electrons enter that band and hold the Fermi level there; the electron barrier uses HSE06's edge with its spin–orbit shift, which lies at −0.16 eV from that one", "a negative electron barrier means that there is none, and its size is overstated, by up to 0.16 eV, since in the slab's own method, which has no spin–orbit coupling, that band begins to fill so much later", "some of the sheet's atoms lie about a bond's length from the contact's, so mixed states may lie in its gap"]}, "run_times": ["starting structure from the learned potential PET-MAD, 2 runs (90 to 102 atoms): 45 to 150 s each on 16 vCPUs (AMD EPYC).", "r²SCAN+rVV10 relaxation in our DFT code (90 atoms): 1,025 s on 16 vCPUs (AMD EPYC).", "r²SCAN+rVV10 single point in our DFT code, 2 runs (90 to 102 atoms): 172 to 282 s each on 60 vCPUs (AMD EPYC).", "r²SCAN+rVV10 single points on the whole and its two parts in our DFT code (90 atoms): 301 s on 16 vCPUs (AMD EPYC).", "r²SCAN+rVV10 relaxation in our DFT code (102 atoms): 382 s on 60 vCPUs (AMD EPYC).", "r²SCAN+rVV10 single points on the whole and its two parts in our DFT code (102 atoms): 166 s on 60 vCPUs (AMD EPYC).", "HSE06 run on the free sheet of BiOI for its spin–orbit shifts, without the coupling, started from r²SCAN, in our DFT code (6 atoms): 30 s on 16 vCPUs (Intel Xeon).", "HSE06 run on the free sheet of BiOI for its spin–orbit shifts, with the coupling, started from r²SCAN, in our DFT code (6 atoms): 369 s on 16 vCPUs (Intel Xeon)."]}